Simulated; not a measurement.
{"formula": "CaTaNbO6", "space_group": "P-31c", "property": "electric field gradients and quadrupole couplings", "method": {"name": "r²SCAN", "program": "dft", "known_error": "In our tests on 74 crystals, 83 quadrupole couplings of various elements lay typically 10% from the measured ones, and within 25% four times in five, though small ones can be far off."}, "notes": ["The gradients are for atoms at rest. Vzz is the tensor's principal value of largest size. A coupling is the size of eQVzz/h, for the isotope's tabulated quadrupole moment Q (Stone, IAEA, INDC(NDS)-0833, 2021).", "Spin–orbit coupling is left out, which can move the gradients at and beside Ta. In our tests it moved some heavy elements' by next to nothing, and Bi's in Bi₂Se₃ by over half.", "The remaining notes are on the crystal's structure and ground state.", "In a wide-gap oxide of Ti, V, Nb, Ta, Mo or W, the gap in r²SCAN is typically 0 to 15% below the measured edge of absorption, by our tests."], "structure": {"cell": {"a": 5.276, "c": 9.912}, "sites": [["Ca", "2b", 0, 0, 0], ["Ta", "2c", "1/3", "2/3", 0.25], ["Nb", "2d", "2/3", "1/3", 0.25], ["O", "12i", 0.0004, 0.3699, 0.1415]], "relaxed_in": "r²SCAN", "starting_structure": "a calculated one from the Alexandria database"}, "values": {"sites": {"Ca": {"Vzz_1e21_V_per_m2": -0.07, "asymmetry": 0.0, "isotope": "43Ca", "quadrupole_coupling_size_MHz": 0.069, "highest_NQR_line_MHz": 0.015}, "Ta": {"Vzz_1e21_V_per_m2": 8.02, "asymmetry": 0.0, "isotope": "181Ta", "quadrupole_coupling_size_MHz": 615, "highest_NQR_line_MHz": 132}, "Nb": {"Vzz_1e21_V_per_m2": 2.87, "asymmetry": 0.0, "Vzz_axis": "along c", "isotope": "93Nb", "quadrupole_coupling_size_MHz": 22.2, "highest_NQR_line_MHz": 3.7}, "O": {"Vzz_1e21_V_per_m2": 0.88, "asymmetry": 0.12, "isotope": "17O", "quadrupole_coupling_size_MHz": 0.543, "highest_NQR_line_MHz": 0.163}}}, "ground_state": {"method": "r²SCAN", "program": "dft", "energy_above_hull_meV_per_atom": 47, "magnetic_order": "none"}, "notes_on_the_results": {"notes": ["By Löwdin's projections, Nb's d orbitals hold 3.01 electrons, and dxy + dx²−y² − (dxz + dyz)/2 − dz² is +0.05, with z along the axis of Vzz. These counts move charge from anions to cations, so they compare only between sites with like neighbours, and to about 0.03 electron. A positive imbalance makes Vzz more positive, but uneven p orbitals, which aren't counted, often outweigh it."]}, "run_times": {"this_property": ["r²SCAN single point with electric field gradients (18 atoms, 196 k-points): 12 s on 4 vCPUs (AMD EPYC).", "r²SCAN single point (18 atoms, 196 k-points): 20 s on 4 vCPUs (AMD EPYC).", "Together these used 2.1 vCPU-minutes."]}}